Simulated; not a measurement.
{"formula": "BaLa", "space_group": "P4/nmm", "property": "orbital make-up of the electronic states", "method": {"name": "r²SCAN, with Löwdin's projections of the states", "program": "our DFT code", "known_error": "In our tests on 61 crystals, our DFT code and VASP agreed within 0.05 eV on a centre and 1 point on a share nine times in ten, but another choice of orbitals often changes a share by 10 to 60% of itself, and typically moves a centre by 0.1 eV, or by 0.3 for an early metal's d and 0.7 for a metal's p."}, "notes": ["Our DFT code projects the states on free atoms' orbitals, made orthogonal by Löwdin's method, and our own script averages over energy, so counts and shares are approximate.", "The remaining notes are on the crystal's structure and ground state.", "r²SCAN can give a metal moments that are too large, or that the real one lacks, and can choose the wrong order."], "structure": {"origin_choice": 2, "cell": {"a": 4.102, "c": 11.849}, "sites": [["Ba", "2c", 0.25, 0.25, 0.154], ["La", "2c", 0.25, 0.25, 0.6009]], "relaxed_in": "r²SCAN", "starting_structure": "a calculated one from the Alexandria database"}, "values": {"filled_shells": null, "shares_at_the_fermi_level_percent": null}, "ground_state": {"method": "r²SCAN", "program": "our DFT code", "energy_above_hull_meV_per_atom": 86, "magnetic_order": "ferromagnetic"}, "notes_on_the_results": {"notes": ["A run for this analysis departs from the ground state's: the energy differs by over 25 meV per atom and a moment differs by 0.16 μB. So one of the two isn't converged, or they are in different states. For that reason its figures, which follow, don't count as the crystal's values. Filled states per atom, of the shells that this analysis covers, with their centre, and in brackets their mean energies around the 10% and the 90% mark: Ba 5p, 6.0 electrons at −14.43 eV (−14.69 to −14.23); La 5d, 2.4 electrons at −0.67 eV (−1.26 to −0.14); La 4f, 0.1 electrons at −0.44 eV (−1.01 to −0.07). Energies are from the Fermi level, and states are counted down to −12 eV, or −17 for Ba 5p and La 5d. A shell may have gaps between its marks, and a little weight in a distant band can pull either one far out. The d shell of La is wide enough to take in part of its neighbours' states, so its count can be too high. The f shell of La is empty in the free atom, so what is counted in it is mixed in from other states, and depends much on the projection.", "A run for this analysis departs from the ground state's: the energy differs by over 25 meV per atom and a moment differs by 0.16 μB. So one of the two isn't converged, or they are in different states. For that reason its figures, which follow, don't count as the crystal's values. States at the Fermi level, per eV and per atom of each element: Ba 5d 0.959, La 5d 1.159 and La 4f 0.084. So the states there are 40% Ba 5d, 48% La 5d, 3% La 4f and 9% in other orbitals. The d shells of Ba and La are wide enough to take in part of their neighbours' states, so their shares can be too high. The f shell of La is empty in the free atom, so its share depends much on the projection. All the states, of both spins, per eV and atom: 1.213 at the Fermi level. Below it they average 1.439 over 0.3 eV and 1.471 over 1.5 eV, and above it 1.523 and 2.156. Within 1.5 eV of the Fermi level, and averaged over about 0.1 eV, that density is highest (3.15) at +1.35 eV. It is lowest (0.50) at the lower end of that range."]}, "run_times": {"this_property": ["Our DFT code, r²SCAN single point with density of states, 8 runs (4 atoms, 1,536-point k-mesh for the density of states, spin-polarised): from 25 s (243 k-points) to 1.9 min (845 k-points) on 16 vCPUs, summing to 8.0 min.", "Of these, the runs added for the analysis of the shells (methods run: r²SCAN) used 73 vCPU-minutes.", "Of these, the runs added for the analysis of the Fermi level (methods run: r²SCAN) used 54 vCPU-minutes.", "A calculation may also rest on runs that weren't added for it."]}}